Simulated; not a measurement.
{"formula": "CaY2Se3", "space_group": "Immm", "property": "plasma frequency and Fermi velocity", "method": {"name": "r²SCAN", "program": "The DFT code and BoltzTraP2 26.3.1", "known_error": "In our tests on 28 metals, its plasma frequencies missed the measured ones by 13% in the median and were mostly too high, most of all in the magnets Fe and FeSn, at 1.7 and 2.6 times the measured."}, "notes": ["BoltzTraP2 interpolated the bands from 578 irreducible k-points. The sums over the Fermi surface are at 300 K, without spin–orbit coupling. The plasma frequency is Drude's, unscreened. All electrons are taken to have one mean free path λ, which isn't calculated. Correlations that make electrons heavier are left out."], "structure": {"cell": {"a": 4.087, "b": 5.796, "c": 12.345}, "sites": [["Ca", "2a", 0, 0, 0], ["Y", "4i", 0, 0, 0.3347], ["Se", "2d", 0.5, 0, 0.5], ["Se", "4j", 0.5, 0, 0.1675]], "relaxed_in": "r²SCAN", "starting_structure": "a calculated one from the Alexandria database"}, "values": {"plasma_frequency_eV": 4.76, "rms_fermi_velocity_1e5_m_per_s": 7.49, "resistivity_times_mean_free_path_1e-16_ohm_m2": 16.8, "lowest_plasma_frequency_eV": 3.88, "highest_plasma_frequency_eV": 5.25, "resistivity_times_mean_free_path_along_best_axis_1e-16_ohm_m2": 14.8, "resistivity_times_mean_free_path_along_worst_axis_1e-16_ohm_m2": 22.9}, "ground_state": {"method": "r²SCAN", "program": "dft", "energy_above_hull_meV_per_atom": 18, "magnetic_order": "none"}, "notes_on_the_results": {"notes": ["The plasma frequency is 5.25 eV along b, 5.03 along a and 3.88 along c, with a root mean square of 4.76. On their own k-mesh, these sums have 0.38 states per eV and atom at the Fermi level.", "The resistivity times λ is 14.8 × 10⁻¹⁶ Ω m² along a, 14.9 along b and 22.9 along c, with a harmonic mean of 16.8.", "The remaining notes are on the crystal's structure and ground state.", "The crystal lies 18 meV per atom above another structure of this formula, one from OQMD in space group P-3m1."]}, "run_times": {"this_property": ["r²SCAN single point with band energies (6 atoms, 320 k-points, bands at 93 k-points): 12 s on 4 vCPUs (AMD EPYC).", "r²SCAN single point with band energies, 4 runs (6 atoms, 320 k-points): from 8 s (bands at 249 k-points) to 14 s (bands at 578 k-points) on 16 vCPUs (AMD EPYC), summing to 47 s.", "BoltzTraP2, band interpolation and Boltzmann transport, 3 runs (6 atoms, 4 bands): from 7 s (93 irreducible k-points) to 7 s (578 irreducible k-points) on 4 vCPUs (AMD EPYC), summing to 21 s.", "Together these used 15 vCPU-minutes."]}}